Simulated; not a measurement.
{"series": "Al(CH3CH(CH2)CH3)3Cl* + RuCl3* → Al(CH3CH(CH2)CH3)2Cl* + Ru(CH3CH(CH2)CH3)Cl3* (CH3CH(CH2)CH3 is isobutyl, C4H9), on the clean faces of conductors", "what_changes": "the face", "about": "These values are gathered from the members' own records, and the series may have further members that aren't given here. A pair of members is compared in the methods that have both. The methods disagree on it if two put it in opposite orders, each by more than any stated margin, and it's otherwise too close to tell if one is within that margin. Signs are counted likewise. A percentage is null where the mean size is within the margin. Agreement between methods doesn't show that they're right.", "quantities": [{"quantity": "the reaction's energy, in eV", "methods_and_checks": ["Plane-wave PAW DFT. rev-vdW-DF2 made the structures and vibrations, from starts that learned potentials proposed, and r²SCAN+rVV10, optB88-vdW and RPBE are single points on those structures. optB88-vdW is close kin to rev-vdW-DF2, so their agreement shows little, and RPBE has no dispersion, so it binds large fragments too weakly. A star marks what is adsorbed. Each fragment is alone in its cell on a clean face, where a film that grows is crowded and rough. Energies are electronic, with no zero-point energy unless they say so. Against 9 binding energies of H, O and small molecules on Ru, Rh and Ir, derived from measurements, the mean absolute error was 0.33 eV (29% of the mean size) in rev-vdW-DF2, 0.49 (43%) in r²SCAN+rVV10, 0.33 (29%) in optB88-vdW and 0.29 (25%) in RPBE. In rev-vdW-DF2, all of them were too strong. RPBE's error is mostly that of NH₃ and two alkanes, which it binds too weakly or not at all. In rev-vdW-DF2, 7 differences between them of over 0.2 eV (0.61 on average) were 25% off, and 100% had the right sign. So rev-vdW-DF2 missed our pass mark (0.2 eV and 25%, with differences under 50% off and 85% right in sign). Trends between faces are barely tested. No measured case had a halogen, a precursor or a large ligand, or was on Mo or a compound. In all 26 whole reactions that were checked against tabulated enthalpies (of metal halides, carbonyls and RuO₄), all four methods put the way from the gaseous precursor to the film too far uphill, by a mean 1.6 to 1.9 eV a molecule (47% to 57% of the mean size). Their spread doesn't show this error, and how it's shared among the steps is unknown."], "members": [{"member": "RuAl(100)", "note": "RuCl3* is 0.34 eV higher in rev-vdW-DF2 in the lowest pose found with no bond past the usual limit.", "rev-vdW-DF2": -0.8, "r²SCAN+rVV10": -1.1, "optB88-vdW": -0.61, "RPBE": -0.29}, {"member": "RuAl(110)", "rev-vdW-DF2": -1.8, "r²SCAN+rVV10": -2.02, "optB88-vdW": -1.63, "RPBE": -1.51}], "agreement": {"margin": 0.05, "all methods but RPBE": {"on_each_member's_sign": {"agree": 2, "disagree": 0}, "on_each_pair's_order": {"agree": 1, "disagree": 0}}, "all methods": {"on_each_member's_sign": {"agree": 2, "disagree": 0}, "on_each_pair's_order": {"agree": 1, "disagree": 0}}, "r²SCAN+rVV10 against rev-vdW-DF2": {"on_each_member's_sign": {"agree": 2, "disagree": 0}, "on_each_pair's_order": {"agree": 1, "disagree": 0}, "mean_difference": -0.26, "mean_absolute_difference_as_percent_of_the_mean_size": 20.0, "mean_absolute_difference_in_changes_between_members_as_percent_of_their_mean_size": 8.0}, "optB88-vdW against rev-vdW-DF2": {"on_each_member's_sign": {"agree": 2, "disagree": 0}, "on_each_pair's_order": {"agree": 1, "disagree": 0}, "mean_difference": 0.18, "mean_absolute_difference_as_percent_of_the_mean_size": 13.8, "mean_absolute_difference_in_changes_between_members_as_percent_of_their_mean_size": 2.0}, "RPBE against rev-vdW-DF2": {"on_each_member's_sign": {"agree": 2, "disagree": 0}, "on_each_pair's_order": {"agree": 1, "disagree": 0}, "mean_difference": 0.4, "mean_absolute_difference_as_percent_of_the_mean_size": 30.8, "mean_absolute_difference_in_changes_between_members_as_percent_of_their_mean_size": 22.0}}}, {"quantity": "the barrier, as the rise from the reactants to the highest of them, the top and the products, in eV", "methods_and_checks": ["Plane-wave PAW DFT. rev-vdW-DF2 made the structures and vibrations, from starts that learned potentials proposed, and r²SCAN+rVV10, optB88-vdW and RPBE are single points on those structures. optB88-vdW is close kin to rev-vdW-DF2, so their agreement shows little, and RPBE has no dispersion, so it binds large fragments too weakly. A star marks what is adsorbed. Each fragment is alone in its cell on a clean face, where a film that grows is crowded and rough. Energies are electronic, with no zero-point energy unless they say so. Against 15 barriers of small molecules on Ru, Rh, Ir and NiAl, derived from measurements (three are those of functionals that match molecular beams, one of them RPBE), the mean absolute error was 0.41 eV (46% of the mean size) in rev-vdW-DF2, 0.50 (55%) in r²SCAN+rVV10, 0.35 (39%) in optB88-vdW and 0.16 (18%) in RPBE. On average rev-vdW-DF2 put the 7 from the gas 0.56 eV (77%) too low, the 5 splittings on the surface 0.29 eV (31%) too low and the 3 recombinations 0.28 eV (22%) too high. In rev-vdW-DF2, 29 differences between them of over 0.2 eV (0.87 on average) were 58% off, and 86% had the right sign. So rev-vdW-DF2 missed our pass mark (0.2 eV and 25%, with differences under 50% off and 85% right in sign). RPBE met it. Trends between faces are barely tested. No measured case had a halogen, a precursor or a large ligand, or was on Mo or a silicide. In all 26 whole reactions that were checked against tabulated enthalpies (of metal halides, carbonyls and RuO₄), all four methods put the way from the gaseous precursor to the film too far uphill, by a mean 1.6 to 1.9 eV a molecule (47% to 57% of the mean size). Their spread doesn't show this error, and how it's shared among the steps is unknown."], "members": [{"member": "RuAl(100)", "note": "On the lowest proposed path DFT couldn't converge this step's saddle, so the barrier is only an estimate, which may be too high or too low. RuCl3* is 0.34 eV higher in rev-vdW-DF2 in the lowest pose found with no bond past the usual limit. ", "rev-vdW-DF2": 0.88, "r²SCAN+rVV10": 0.77, "optB88-vdW": 0.91, "RPBE": 1.38}, {"member": "RuAl(110)", "rev-vdW-DF2": 0.6, "r²SCAN+rVV10": 0.55, "optB88-vdW": 0.55, "RPBE": 0.6}], "agreement": {"margin": 0.05, "all methods but RPBE": {"on_each_member's_sign": {"agree": 2, "disagree": 0}, "on_each_pair's_order": {"agree": 1, "disagree": 0}}, "all methods": {"on_each_member's_sign": {"agree": 2, "disagree": 0}, "on_each_pair's_order": {"agree": 1, "disagree": 0}}, "r²SCAN+rVV10 against rev-vdW-DF2": {"on_each_member's_sign": {"agree": 2, "disagree": 0}, "on_each_pair's_order": {"agree": 1, "disagree": 0}, "mean_difference": -0.08, "mean_absolute_difference_as_percent_of_the_mean_size": 10.8, "mean_absolute_difference_in_changes_between_members_as_percent_of_their_mean_size": 21.4}, "optB88-vdW against rev-vdW-DF2": {"on_each_member's_sign": {"agree": 2, "disagree": 0}, "on_each_pair's_order": {"agree": 1, "disagree": 0}, "mean_difference": -0.01, "mean_absolute_difference_as_percent_of_the_mean_size": 5.4, "mean_absolute_difference_in_changes_between_members_as_percent_of_their_mean_size": 28.6}, "RPBE against rev-vdW-DF2": {"on_each_member's_sign": {"agree": 2, "disagree": 0}, "on_each_pair's_order": {"agree": 1, "disagree": 0}, "mean_difference": 0.25, "mean_absolute_difference_as_percent_of_the_mean_size": 33.8, "mean_absolute_difference_in_changes_between_members_as_percent_of_their_mean_size": 178.6}}}]}